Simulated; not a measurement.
{"formula": "Au8Ga2Ge", "space_group": "C2/m", "property": "electric field gradients and quadrupole couplings", "method": {"name": "r²SCAN", "program": "dft", "known_error": "These runs use's own PAW data, which differ from the ground state's."}, "notes": ["The gradients are for atoms at rest. Vzz is the tensor's principal value of largest size. A coupling is the size of eQVzz/h, for the isotope's tabulated quadrupole moment Q (Stone, IAEA, INDC(NDS)-0833, 2021). A site's number counts its element's sites in the structure's order.", "Spin–orbit coupling is left out, which can move the gradients at and beside Au. In our tests it moved some heavy elements' by next to nothing, and Bi's in Bi₂Se₃ by over half."], "caution": "Some of these results are doubtful; see the notes after them.", "structure": {"cell": {"a": 15.561, "b": 3.304, "c": 7.757, "beta": 92.93}, "sites": [["Au", "4i", 0.0961, 0, 0.5295], ["Au", "4i", 0.1566, 0, 0.8868], ["Au", "4i", 0.2576, 0, 0.353], ["Au", "4i", 0.4831, 0, 0.7292], ["Ga", "4i", 0.3332, 0, 0.8511], ["Ge", "2a", 0, 0, 0]], "relaxed_in": "r²SCAN", "starting_structure": "a calculated one from the Alexandria database"}, "values": {"sites": {"Au1": {"Vzz_1e21_V_per_m2": -9.37, "asymmetry": 0.13, "Vzz_axis": "at 50° to its shortest bond (to Au)", "isotope": "197Au", "quadrupole_coupling_size_MHz": 124, "highest_NQR_line_MHz": 62.1}, "Au2": {"Vzz_1e21_V_per_m2": -17.0, "asymmetry": 0.26, "Vzz_axis": "at 48° to its shortest bond (to Ga)", "isotope": "197Au", "quadrupole_coupling_size_MHz": 224, "highest_NQR_line_MHz": 113}, "Au3": {"Vzz_1e21_V_per_m2": -6.04, "asymmetry": 0.98, "isotope": "197Au", "quadrupole_coupling_size_MHz": 79.9, "highest_NQR_line_MHz": 45.9}, "Au4": {"Vzz_1e21_V_per_m2": -11.3, "asymmetry": 0.51, "Vzz_axis": "at 53° to its shortest bond (to Ga)", "isotope": "197Au", "quadrupole_coupling_size_MHz": 149, "highest_NQR_line_MHz": 77.7}, "Ga": {"Vzz_1e21_V_per_m2": 2.43, "asymmetry": 0.81, "isotope": "69Ga", "quadrupole_coupling_size_MHz": 10.0, "highest_NQR_line_MHz": 5.54}, "Ge": {"Vzz_1e21_V_per_m2": -8.5, "asymmetry": 0.06, "isotope": "73Ge", "quadrupole_coupling_size_MHz": 40.3, "highest_NQR_line_MHz": 6.71}}}, "ground_state": {"method": "r²SCAN", "program": "dft", "energy_above_hull_meV_per_atom": 55, "magnetic_order": "none"}, "notes_on_the_results": {"notes": ["By Löwdin's projections in the DFT code, Au1's d orbitals hold 9.77 electrons, and dxy + dx²−y² − (dxz + dyz)/2 − dz² is +0.02, with z along the axis of Vzz; Au2's d orbitals hold 9.64 electrons, and dxy + dx²−y² − (dxz + dyz)/2 − dz² is +0.06, with z along the axis of Vzz; Au4's d orbitals hold 9.66 electrons, and dxy + dx²−y² − (dxz + dyz)/2 − dz² is +0.05, with z along the axis of Vzz. These counts move charge from anions to cations, so they compare only between sites with like neighbours, and to about 0.03 electron. A positive imbalance makes Vzz more positive, but uneven p orbitals, which aren't counted, often outweigh it.", "The gradient at Au1, Au2, Au3 and Au4 is less sure than the known error says. Those of linear gold(I) were 11 to 38% too small, and those of square-planar gold(III) up to 1.9 mm/s off, most of all where the measured one is near zero.", "At Ga and Ge, a coarser mesh of k-points may change the gradient by up to a quarter, or by 0.04 × 10²¹ V/m² where it is small.", "Where the asymmetry is near 1, Vzz's sign and axis say little."]}, "run_times": {"this_property": ["r²SCAN single point with electric field gradients (11 atoms, 960 k-points): 56 s on 16 vCPUs (Intel Xeon).", "r²SCAN single point with electric field gradients on a coarser k-mesh as a check (11 atoms, 540 k-points): 52 s on 4 vCPUs (Intel Xeon).", "r²SCAN single point (11 atoms, 540 k-points): 34 s on 16 vCPUs (Intel Xeon).", "Together these used 27 vCPU-minutes."]}}